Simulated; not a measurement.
{"formula": "CaS", "space_group": "P6_3/mmc", "property": "band gap under pressure", "method": {"name": "r²SCAN, from cells of slightly less and more volume with the shape and atoms relaxed, at 0 K", "program": "dft", "known_error": "In our tests of r²SCAN on nine mostly stiff crystals without moments, the gap's dE/d ln V was on average 1.0 eV from the measured one and its dE/dP 7 meV per GPa, though a soft crystal's error per GPa can be many times that."}, "notes": ["The remaining notes are on the crystal's structure and ground state.", "The gap in r²SCAN is typically 20 to 30% too narrow, by our tests."], "structure": {"cell": {"a": 3.959, "c": 6.896}, "sites": [["Ca", "2a", 0, 0, 0], ["S", "2c", "1/3", "2/3", 0.25]], "relaxed_in": "r²SCAN", "starting_structure": "a calculated one from the Alexandria database"}, "values": {"gap_slope_with_pressure_meV_per_GPa": -27.0, "gap_slope_with_log_volume_eV": 1.63, "least_direct_gap_slope_with_log_volume_eV": 1.48, "hydrostatic_bulk_modulus_GPa": 60.3}, "measured": ["Measured on CaS (Fm-3m): bulk modulus 64 GPa (high-pressure equation of state).", "Measured on CaS (Fm-3m): bulk modulus 64 GPa.", "Measured on CaS (oldhamite, Fm-3m): bulk modulus 56.7 GPa (XRD under pressure)."], "ground_state": {"method": "r²SCAN", "program": "dft", "energy_above_hull_meV_per_atom": 96, "band_gap_eV": 3.02, "magnetic_order": "none"}, "notes_on_the_results": {"notes": ["With 2% less and more volume (steps of 0.02 in ln V), and the shape and atoms relaxed, the pressure changes by +1.25 and −1.16 GPa, which is a bulk modulus of 60.3 GPa. Each 1% of volume changes a by 0.35% and c by 0.29%.", "The r²SCAN gap changes by −34 meV when squeezed and by +31 meV when stretched, so dE/d ln V is 1.63 eV and dE/dP is −27.0 meV per GPa.", "The least direct gap changes by −31 meV when squeezed and by +28 meV when stretched, so its dE/d ln V is 1.48 eV and its dE/dP is −24.6 meV per GPa.", "The remaining notes are on the crystal's structure and ground state.", "The crystal lies 96 meV per atom above another structure of this formula, a measured one (COD 9008606) in space group Fm-3m."]}, "run_times": {"this_property": ["r²SCAN relaxation in a fixed cell, 5 runs (4 atoms, 600 k-points, 1 step): 7 to 12 s each on 4 vCPUs (Intel Xeon), summing to 49 s.", "r²SCAN single point with band energies, 3 runs (4 atoms, 144 k-points, bands at 48 k-points): 6 s each on 4 vCPUs (Intel Xeon), summing to 18 s.", "Together these used 4.5 vCPU-minutes."]}}